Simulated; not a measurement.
{"formula": "Ba2CeZnS5", "space_group": "Cmc2_1", "property": "relaxed structure and formation energy", "method": {"name": "r²SCAN+rVV10", "program": "dft", "known_error": "On compounds with a large volume per atom in our tests, it missed measured formation enthalpies by 0.06 eV per atom and volumes by 1.7% on average. Its competing phases and elements may have used any of our builds. Put on one zero, their energies agreed within 0.13 meV per atom in nine of ten, but about one magnetic run in fifty ended in another state."}, "notes": ["A learned potential took the relaxation's first steps, and DFT finished it. No distortion of lower symmetry was looked for, except any that an order of spins or orbitals brings, so the crystal may be unstable against one.", "The hull is built from a list of measured and predicted phases of these elements, in the same method. Most of those were relaxed by a learned potential and then loosely by DFT, which in a few left the potential's cell as it was.", "A label such as Ba1 counts that element's sites, in the structure's order.", "The formation energy is relative to bcc Ba, fcc Ce, hcp Zn and orthorhombic S₈.", "Our list of phases has no other structure of this formula, so none was compared.", "r²SCAN leaves the 4f electron of trivalent Ce at the Fermi level, which can make an insulator a metal. A partly filled 4f shell has several states in r²SCAN, and a calculation can end in one that is up to 0.1 eV per atom above the lowest."], "caution": "Some of these results are doubtful; see the notes after them.", "values": {"formation_energy_eV_per_atom": -2.013, "energy_above_hull_meV_per_atom": 10, "cohesive_energy_eV_per_atom": 4.89, "band_gap_eV": 0.95, "gap_is_direct": true, "least_direct_gap_eV": 0.95, "density_g_per_cm3": 4.53, "volume_Å3_per_atom": 26.07, "magnetic_order": "none", "dimensions_of_bonding": 3, "is_polar": true, "nearest_neighbours_Å": {"Zn–S": 2.26, "Ce–S": 2.63, "Ba–S": 3.06}, "neighbours": {"Ba1": "8 S at 3.10 to 3.47 Å", "Ba2": "9 S (7 at 3.06 to 3.40 and 2 at 3.98 to 4.02 Å)", "Ce": "6 S (1 at 2.63, 3 at 2.74 and 2 at 2.78 Å) [CeS₆ octahedron, angles 83 to 98°]", "Zn": "4 S (1 at 2.26, 2 at 2.40 and 1 at 2.50 Å) [ZnS₄, with angles of 99, 102, 115 and 120°]", "S1": "2 Zn at 2.40 Å (120° apart), 1 Ce at 2.74 Å and 3 Ba (1 at 3.47, 1 at 3.98 and 1 at 4.02 Å)", "S2": "2 Ce at 2.74 Å (98° apart) and 3 Ba (1 at 3.27 and 2 at 3.29 Å)", "S3": "1 Zn at 2.50 Å, 2 Ce at 2.78 Å and 3 Ba (1 at 3.40 and 2 at 3.44 Å)", "S4": "1 Ce at 2.63 Å and 4 Ba at 3.17 Å", "S5": "1 Zn at 2.26 Å and 4 Ba (2 at 3.06 and 2 at 3.10 Å)"}, "shortest_distances_of_other_pairs_Å": {"Ce–Zn": 3.5, "Ba–Zn": 3.89}, "lowest_mixture_of_other_formulas": [{"formula": "Ba2ZnS3", "space_group": "Pnma", "share_of_atoms": 0.5, "formation_energy_eV_per_atom": -1.981, "structure_is_from": "the Materials Project"}, {"formula": "BaCe2S5", "space_group": "P2_1/c", "share_of_atoms": 0.444, "formation_energy_eV_per_atom": -2.202, "structure_is_by_analogy": true}, {"formula": "ZnS", "space_group": "F-43m", "share_of_atoms": 0.056, "formation_energy_eV_per_atom": -0.973, "structure_is_from": "the Materials Project"}], "energy_above_that_mixture_meV_per_atom": 10}, "structure": {"cell": {"a": 4.146, "b": 17.773, "c": 12.739}, "sites": [["Ba", "4a", 0, 0.1117, 0], ["Ba", "4a", 0, 0.1236, 0.3636], ["Ce", "4a", 0, 0.2007, 0.6684], ["Zn", "4a", 0, 0.4457, 0.2543], ["S", "4a", 0, 0.0465, 0.6601], ["S", "4a", 0, 0.2946, 0.0281], ["S", "4a", 0, 0.3116, 0.3129], ["S", "4a", 0, 0.3486, 0.6796], ["S", "4a", 0, 0.498, 0.9132]], "relaxed_in": "r²SCAN+rVV10", "before_relaxation": {"source": "a calculated one from the Alexandria database", "space_group": "Cmc2_1", "cell": {"a": 4.176, "b": 18.113, "c": 12.877}, "sites": [["Ba", "4a", 0, 0.1117, 0], ["Ba", "4a", 0, 0.1229, 0.3647], ["Ce", "4a", 0, 0.2026, 0.668], ["Zn", "4a", 0, 0.4427, 0.2509], ["S", "4a", 0, 0.0509, 0.6557], ["S", "4a", 0, 0.2934, 0.0288], ["S", "4a", 0, 0.3104, 0.3105], ["S", "4a", 0, 0.3487, 0.6796], ["S", "4a", 0, 0.4998, 0.9086]]}}, "notes_on_the_results": {"notes": ["Through its 8 S, Ba1 shares faces with 4 Ba, edges with 2 Ba, 3 Ce and 2 Zn, and corners with 4 Ba, 3 Ce and 2 Zn. Through its 9 S, Ba2 shares faces with 4 Ba and 1 Ce, edges with 2 Ba, 2 Ce and 2 Zn, and corners with 6 Ba, 3 Ce and 3 Zn. Through its 6 S, Ce shares a face with 1 Ba, edges with 5 Ba, 2 Ce and 2 Zn, and corners with 6 Ba. Through its 4 S, Zn shares edges with 4 Ba and 2 Ce, and corners with 5 Ba and 2 Zn (Zn–S–Zn 120°).", "No moments survive from a start with parallel spins.", "The band gap is direct, at Γ.", "At its size, the gap in r²SCAN+rVV10 is typically 20 to 40% too narrow, by our tests, and can be under half the real one.", "Its Ce comes out tetravalent, with no moment, which is doubtful in a compound without N, O, F or Cl: in our tests Ce was trivalent in all 30 such compounds that had a gap and a measured structure, though most of their formulas ask for that. So the real crystal, if it exists, may have moments on Ce, and then a narrower gap or none, whatever the method's usual error."]}, "run_times": {"relaxation_and_ground_state": ["The learned potential PET-MAD, first guess at the structure, which DFT may not use (18 atoms): 12 s on 4 vCPUs (AMD EPYC).", "r²SCAN+rVV10 single point (18 atoms, 20 k-points, spin-polarised): 47 s on 4 vCPUs (Intel Xeon).", "r²SCAN+rVV10 single point, 2 runs (18 atoms): 27 s (160 k-points) and 32 s (120 k-points) on 16 vCPUs (Intel Xeon).", "r²SCAN+rVV10 relaxation (18 atoms, 81 k-points, 6 steps): 29 s on 16 vCPUs (Intel Xeon).", "r²SCAN+rVV10 single point with band energies, 2 runs (18 atoms, 81 k-points): 14 s (bands at 14 k-points) and 58 s (bands at 69 k-points) on 16 vCPUs (Intel Xeon).", "Together these used 47 vCPU-minutes."]}}